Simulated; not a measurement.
{"formula": "Ba3Mg4Ge4", "space_group": "Immm", "property": "orbital make-up of the electronic states", "method": {"name": "r²SCAN, with Löwdin's projections of the states", "program": "our DFT code", "known_error": "In our tests on 61 crystals, our DFT code and VASP agreed within 0.05 eV on a centre and 1 point on a share nine times in ten, but another choice of orbitals often changes a share by 10 to 60% of itself, and typically moves a centre by 0.1 eV, or by 0.3 for an early metal's d and 0.7 for a metal's p."}, "notes": ["Our DFT code projects the states on free atoms' orbitals, made orthogonal by Löwdin's method, and our own script averages over energy, so counts and shares are approximate.", "A shell's centre is the mean energy of the middle 80% of its filled states, over all its element's atoms, and its marks are the means around their 10% and 90% points. Its count includes its share of the bonds, so a formally empty shell has one too.", "Energies are from the Fermi level, and states are counted down to −17 eV. A shell may have gaps between its marks, so its centre is a mean and needn't be a level. Weight in a distant band can pull a mark far out, and the centre too.", "Densities of states are of both spins, and are converged to about 5%, except beside narrow peaks and in dips. Those at the Fermi level are averaged over about 0.1 eV, so beside a steep edge they take in its tail.", "The rest of the states lies in shells that aren't named, such as most elements' outer s, or in no orbital, as between the atoms. Most metals' empty p shells aren't projected on, so their neighbours' counts and shares take in part of that weight.", "The empty d shell of Ba is projected on for the shares, and not for the counts.", "The d shell of Ba is wide enough to take in part of the neighbours' states, so its weight at the Fermi level can be too high.", "These states are calculated without spin–orbit coupling, which would split Ba 5p."], "caution": "The crystal's structure or ground state is in some doubt; see the notes after the results.", "values": {"filled_shells": {"Ba 5p": {"electrons_per_atom": 6.0, "centre_eV": -13.77, "lower_mark_eV": -14.1, "upper_mark_eV": -13.1}, "Ge 4s": {"electrons_per_atom": 1.7, "centre_eV": -8.18, "lower_mark_eV": -9.0, "upper_mark_eV": -5.7}, "Ge 4p": {"electrons_per_atom": 4.2, "centre_eV": -1.98, "lower_mark_eV": -4.3, "upper_mark_eV": -0.8}}, "states_at_the_fermi_level_per_eV_per_atom": 0.07, "mean_states_per_eV_per_atom_in_ranges_from_the_fermi_level": {"−1.5 to 0 eV": 0.47, "−0.3 to 0 eV": 0.065, "0 to 0.3 eV": 0.1, "0 to 1.5 eV": 0.41}, "shares_at_the_fermi_level_percent": {"Ba 5d": 42, "Ge 4p": 39, "Ge 4s": 4, "the rest": 15}, "states_at_the_fermi_level_per_eV_per_atom_of_its_element": {"Ba 5d": 0.11, "Ge 4s": 0.008, "Ge 4p": 0.075}}, "structure": {"cell": {"a": 4.903, "b": 7.51, "c": 15.842}, "sites": [["Ba", "2a", 0, 0, 0], ["Ba", "4j", 0.5, 0, 0.3802], ["Mg", "8l", 0, 0.2981, 0.3292], ["Ge", "4h", 0, 0.1756, 0.5], ["Ge", "4i", 0, 0, 0.2182]], "relaxed_in": "r²SCAN", "starting_structure": "a calculated one from the Alexandria database"}, "ground_state": {"method": "r²SCAN", "program": "our DFT code", "energy_above_hull_meV_per_atom": 57, "magnetic_order": "none"}, "notes_on_the_results": {"notes": ["Within 1.5 eV of the Fermi level the density of states, per eV and atom and averaged over about 0.1 eV, is highest (0.96) at −1.35 eV. It stays above half of that from −2.18 to −0.93 eV, which reaches beyond those 1.5 eV. Within 1.5 eV of the Fermi level it is lowest (0.053) at −0.05 eV.", "The remaining notes are on the crystal's structure and ground state.", "The ground state's bands, in r²SCAN, touch or overlap only slightly, and that functional can close a real gap."]}, "run_times": {"this_property": ["Our DFT code, r²SCAN single point with density of states, 2 runs (11 atoms, 8×8×8 k-mesh, 14×14×14 k-mesh for the density of states): 62 to 64 s each on 16 vCPUs (AMD EPYC).", "Of these, the runs added for the analysis of the shells (methods run: r²SCAN) used 17 vCPU-minutes.", "Of these, the runs added for the analysis of the Fermi level (methods run: r²SCAN) used 17 vCPU-minutes.", "A calculation may also rest on runs that weren't added for it."]}}